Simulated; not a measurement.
{"formula": "Sr2Cr0.25Al0.75TaO6", "space_group": "Fm-3m", "property": "random alloy", "of": {"alloy": "Sr2Cr1-xAlxTaO6", "x": 0.75}, "method": {"name": "r²SCAN+U (U = 1 eV on Cr) on a special quasirandom cell of 120 atoms, at 0 K and without the entropy of mixing; the gap is HSE06's without spin–orbit coupling, from that cell's highest filled level to its lowest empty one", "program": "The DFT code, and icet 4.0 for the arrangement", "known_error": "In our tests on 44 magnetic insulators of 3d metals, HSE06 missed the measured gap, mostly an edge of absorption, by 0.7 eV on average, and was usually too wide."}, "notes": ["The gap is that of one small arrangement, whose outermost levels may lie on a few atoms, so it can differ in a larger cell.", "In our tests two codes' mixing energies differed by up to 1.3 meV per atom, which here would be 0.07 eV in the interaction parameter.", "r²SCAN+U can choose the wrong magnetic order for an end member, or give one to a crystal that really has none.", "The cell holds only 3 Cr atoms, so it is a rough stand-in for a random alloy.", "The distances are means over each shared site's 6 nearest atoms."], "structure": {"cell": {"a": 7.813}, "sites": [["Sr", "8c", 0.25, 0.25, 0.25], [{"Cr": 0.25, "Al": 0.75}, "4a", 0, 0, 0], ["Ta", "4b", 0.5, 0.5, 0.5], ["O", "24e", 0.2468, 0, 0]], "relaxed_in": "r²SCAN+U", "starting_structure": "one between the relaxed Sr2CrTaO6 and Sr2AlTaO6, both begun in the structure of Sr2CrTaO6, which is a calculated one from the Materials Project"}, "values": {"band_gap_eV": 4.36, "mixing_energy_meV_per_atom": 0.9, "interaction_parameter_eV_per_shared_site": 0.046, "formation_energy_eV_per_atom": -3.396, "net_spin_moment_μB_per_atom": null, "mean_sizes_of_spin_moments_in_atomic_spheres_μB": {"Cr": 2.36}, "density_g_per_cm3": 6.76, "volume_Å3_per_atom": 11.92, "volume_above_vegards_law_percent": 0.0, "mean_nearest_neighbour_distances_Å": {"Cr–O": 1.96, "Al–O": 1.92}}, "ground_state": {"method": "r²SCAN+U", "program": "dft", "energy_above_hull_meV_per_atom": 1}, "notes_on_the_results": {"notes": ["By a learned potential, Sr2CrTaO6 would distort in this structure and gain 5 meV per atom. Its energy and volume leave that out, while the alloy's cell was free to distort, so the mixing energy may be too low, and the departure from Vegard's law may be the distortion's.", "The cell's spins were started in the antiferromagnetic order that was found for Sr2CrTaO6. No other start was tried, so a lower state may exist, and a real alloy's spins may be disordered. The mixing energy is taken from each end member's own lowest state, which for Sr2AlTaO6 has no moments.", "The cell's net moment of 0.03 μB per atom doesn't count as a value, since it depends on how this one arrangement shares the atoms between the two directions of spin.", "The structure is the supercell's average, in Sr2CrTaO6's symmetry, and the atoms lie up to 0.11 Å from its sites. A learned potential took the relaxation's first steps, and DFT finished it.", "The formation energy is relative to fcc Sr (ferromagnetic in r²SCAN, unlike the real metal; the moments lower that metal by about 8 meV per Sr atom), fcc Al, Cr's fitted energy, bcc Ta and O₂'s fitted energy."]}, "run_times": {"this_property": ["r²SCAN+U single point, 8 runs: from 5 s (10 atoms, 4×4×4 k-mesh, light settings) to 13 s (20 atoms, 32 k-points, spin-polarised, light settings) on 4 vCPUs (AMD EPYC), summing to 72 s.", "r²SCAN+U single point (20 atoms, 216 k-points, spin-polarised): 11 s on 16 vCPUs (AMD EPYC).", "r²SCAN+U relaxation (10 atoms, 4×4×4 k-mesh, spin-polarised, 5 steps): 10 s on 4 vCPUs (AMD EPYC).", "r²SCAN+U single point with band energies, 2 runs (20 atoms, 216 k-points, spin-polarised): 12 s (bands at 16 k-points) and 17 s (bands at 49 k-points) on 16 vCPUs (AMD EPYC).", "r²SCAN+U single point with band energies (20 atoms, 36 k-points, bands at 12 k-points, spin-polarised): 15 s on 4 vCPUs (AMD EPYC).", "r²SCAN+U+SOC single point with band energies (20 atoms, 36 k-points, bands at 12 k-points): 63 s on 16 vCPUs (AMD EPYC).", "The learned potential PET-MAD, first guess at the structure, which DFT may not use (10 atoms): 13 s on 4 vCPUs (Intel Xeon).", "r²SCAN single point, 2 runs (10 atoms): 6 s (4×4×4 k-mesh, spin-polarised) and 6 s (7×7×7 k-mesh) on 4 vCPUs (AMD EPYC).", "r²SCAN relaxation (10 atoms, 4×4×4 k-mesh, 3 steps): 8 s on 4 vCPUs (AMD EPYC).", "r²SCAN single point with band energies, 2 runs (10 atoms, 7×7×7 k-mesh): 6 s (bands at 2 k-points) and 7 s (bands at 32 k-points) on 4 vCPUs (AMD EPYC).", "The learned potential PET-OMat, relaxations of the shaken end members, with the choice of their supercell (120 atoms): 1.8 min on 4 vCPUs (AMD EPYC).", "icet and the learned potential PET-OMat, search for a special quasirandom structure, and its relaxation to start DFT from (120 atoms): 30 s on 4 vCPUs (AMD EPYC).", "r²SCAN+U relaxation (120 atoms, 8 k-points, spin-polarised, 7 steps): 3.8 min on 16 vCPUs (AMD EPYC).", "r²SCAN+U single point (120 atoms, 32 k-points, spin-polarised): 5.3 min on 16 vCPUs (AMD EPYC).", "r²SCAN+U single point with band energies, 2 runs (120 atoms, 32 k-points, spin-polarised): 11 min (bands at 33 k-points) and 12 min (bands at 52 k-points) on 16 vCPUs (AMD EPYC).", "HSE06 single point with band energies (120 atoms, 4 k-points, bands at 1 k-point, spin-polarised): 3.7 min on 32 vCPUs (AMD EPYC).", "Together these used 11 vCPU-hours.", "Of these, the runs added for a random alloy's supercell (methods run: r²SCAN+U, a learned potential, r²SCAN, HSE06) used 11 vCPU-hours.", "A calculation may also rest on runs that weren't added for it.", "Its runs, timed or not, include those on its pure end members."]}}